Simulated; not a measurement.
{"formula": "La2Bi2Ti3O12", "space_group": "Fmm2", "property": "Bader charges", "method": {"name": "r²SCAN, with Bader's analysis of the density", "program": "our DFT code", "known_error": "In our tests on over 100 crystals, our DFT code's and VASP's mean charges of an element differed by 0.01 e in the median, and by about 0.3 e at most, in perchlorates, where our DFT code's match a calculation with all the electrons."}, "notes": ["Sites are numbered by element in the order of the structure's list, and are given only where an element's atoms differ by 0.05 e or more.", "A Bader charge is not an oxidation state: in a salt it's usually smaller, and in an alloy it also counts how the atoms share the space.", "Our own script averages the atoms' charges, and gives any maximum of the density on a bond between two like atoms of a non-metal or metalloid to those atoms.", "The values leave out spin–orbit coupling."], "values": {"mean_charges_e": {"La": 2.17, "Bi": 1.98, "Ti": 2.32, "O": -1.27}, "charges_of_unlike_sites_e": {"O1": -1.22, "O2": -1.34, "O3": -1.19, "O4": -1.31, "O5": -1.28}, "mean_basin_volumes_Å3": {"La": 17.2, "Bi": 19.2, "Ti": 6.8, "O": 12.6}}, "structure": {"cell": {"a": 5.429, "b": 33.075, "c": 5.439}, "sites": [["La", "8c", 0, 0.0651, 0], ["Bi", "8c", 0, 0.2115, 0.0832], ["Ti", "4a", 0, 0, 0.4989], ["Ti", "8c", 0, 0.1274, 0.5019], ["O", "8b", 0.25, 0.25, 0.2968], ["O", "8c", 0, 0.0583, 0.4973], ["O", "8c", 0, 0.181, 0.4877], ["O", "8d", 0.2509, 0, 0.7464], ["O", "16e", 0.2497, 0.115, 0.2479]], "relaxed_in": "r²SCAN", "starting_structure": "a calculated one from the Alexandria database"}, "ground_state": {"method": "r²SCAN", "program": "our DFT code", "energy_above_hull_meV_per_atom": 0, "magnetic_order": "none"}, "notes_on_the_results": {"notes": ["The remaining notes are on the crystal's structure and ground state.", "Without spin–orbit coupling, a wide gap in r²SCAN of an oxide of Bi is typically within about 10% of the measured edge of absorption."]}, "run_times": {"this_property": ["Our DFT code, r²SCAN single point with Bader charges (19 atoms, 200 k-points): 52 s on 4 vCPUs (AMD EPYC)."]}}